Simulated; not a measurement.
{"formula": "Rb2SmYTe4", "space_group": "P2/m", "property": "refractive index and optical absorption", "method": {"name": "r²SCAN+rVV10 by independent particles, moved to HSE06's gap, without excitons, local fields, phonons or spin–orbit coupling", "program": "our DFT code", "known_error": "We have no test with 4f electrons held in the core, and in our tests on 54 other crystals with direct gaps over 1.2 eV, it missed the refractive index measured below the gap by 3% on average."}, "notes": ["If p, d or f levels of Te form a band edge, spin–orbit coupling mixes them, which can brighten a weak or forbidden transition, though not one that parity forbids, and can shrink the spread between polarisations. The 4f electrons of Sm are held in the core, so every transition from or to them is missing, and the real crystal can absorb light below these onsets.", "The onsets share the error of HSE06's gap. In our tests on six semiconductors with 4f electrons in the core, HSE06's gap was narrower than the measured one, mostly an edge of absorption, by 0.35 eV on average and by up to 0.6.", "The remaining notes are on the crystal's structure and ground state.", "Sm is calculated as trivalent, with its 4f electrons held in the core, so their moment and levels are left out. Its PAW file is pslibrary's, regenerated with an added f projector that was set by agreement with VASP.", "Sm's empty 4f level may really lie below the conduction band, and narrow the gap.", "The gap in r²SCAN+rVV10 is typically 20 to 30% too narrow, by our tests.", "With spin–orbit coupling a gap in r²SCAN+rVV10 is usually too narrow, so it needn't be nearer the real one than the gap without.", "The ground state's values with spin–orbit coupling are our DFT code's without it, plus the changes that VASP finds in r²SCAN, since our DFT code can't add it with our PAW files that hold 4f electrons in the core."], "caution": "Some of these results are doubtful; see the notes after them.", "structure": {"cell": {"a": 7.833, "b": 4.522, "c": 8.835, "beta": 107.19}, "sites": [["Rb", "1a", 0, 0, 0], ["Rb", "1e", 0.5, 0.5, 0], ["Sm", "1f", 0, 0.5, 0.5], ["Y", "1g", 0.5, 0, 0.5], ["Te", "2m", 0.2386, 0, 0.7048], ["Te", "2n", 0.2693, 0.5, 0.2971]], "relaxed_in": "r²SCAN+rVV10", "starting_structure": "a calculated one from the Alexandria database"}, "values": {"refractive_index_at_long_wavelengths": 2.47, "electronic_permittivity": 6.11, "refractive_index_at_589_nm": 2.78, "refractive_index_at_589_nm_by_polarisation": {"perpendicular to the ab plane": 2.59, "along a": 2.87, "along b": 2.88}, "birefringence_at_long_wavelengths": 0.154, "birefringence_at_589_nm": 0.291, "abbe_number": null, "onset_of_direct_absorption_at_1_per_μm_eV": 2.76, "onset_above_band_gap_eV": 0.82, "onset_of_direct_absorption_at_10_per_μm_eV": 2.87, "direct_absorption_at_589_nm_per_μm": 0.052, "efficiency_of_an_ideal_solar_cell_0.5_μm_thick_by_direct_absorption_percent": 7.1}, "ground_state": {"method": "r²SCAN+rVV10", "program": "our DFT code", "energy_above_hull_meV_per_atom": 1, "magnetic_order_without_4f_moments": "none"}, "notes_on_the_results": {"notes": ["Every transition is moved up by 0.37 eV, which makes the least direct gap 1.94 eV, as in HSE06. That is also its band gap.", "The transition across r²SCAN+rVV10's least direct gap, at Γ, is weak: its Kane energy 2|p|²/m is 0.03 eV, as a mean over polarisations. That is summed over the 2 transitions within about 0.03 eV of the lowest. The first transition at that point whose mean Kane energy is 1 eV or more lies 0.91 eV higher.", "Direct absorption that is under 1 per μm, but can still matter in a thick piece, begins at the least direct gap of 1.94 eV.", "Some polarisation reaches 1 per μm at 2.74 eV, and at 2.83 eV all of them do, a spread of 0.09 eV. The first polarisation lies along b and the last nearly perpendicular to the ab plane, 90° apart.", "Up to 9 eV, the mean ε₂, smoothed by 0.1 eV, has peaks of 11 at 3.1 eV and 8.7 at 5.2 eV.", "Light of 589 nm lies above the direct gap, so the index there is the real part of a complex one, which we haven't tested and which can change fast with the wavelength. The mean index rises by 0.3962 from 656 to 486 nm, for an Abbe number of 4.5, which doesn't count, since the crystal absorbs at or near those wavelengths.", "Sunlight (AM1.5G) offers 16.0 mA/cm² above the band gap of 1.94 eV, of which a film 500 nm thick on a mirror, with no reflection at its front, absorbs 4.8. With only the radiative loss of a perfect absorber with that gap, a film's efficiency would be 7.1%.", "Spin–orbit coupling, which is left out, narrows the least direct gap by an estimated 0.30 eV, and may move the onsets by as much. The absorption at 589 nm could then be much stronger. A solar cell's efficiency could be far from this one.", "The remaining notes are on the crystal's structure and ground state.", "The ground state's band edges weren't searched for again with spin–orbit coupling, so its gap with that may be too wide."]}, "run_times": {"this_property": ["Our DFT code, HSE06 single point with band energies (8 atoms, 45 k-points, bands at 4 k-points): 3.8 min on 16 vCPUs (Intel Xeon).", "Our DFT code, r²SCAN+rVV10 single point with independent-particle optics (8 atoms, 54 k-points, 113 bands, k·p interpolation between the k-points): 80 s on 4 vCPUs (Intel Xeon).", "Our DFT code, r²SCAN+rVV10 single point with independent-particle optics (8 atoms, 54 k-points, 1 k-point for the optics, 28 empty bands): 42 s on 4 vCPUs (Intel Xeon).", "Together these used 68 vCPU-minutes."]}}